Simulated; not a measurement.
{"reaction": "TiCp2Me2 + H2O → TiCp2Me(OH) + CH4", "what": "Exchange of Me in bis(cyclopentadienyl)dimethyltitanium with H2O, in the gas", "ligands": {"Cp": "cyclopentadienyl", "Me": "methyl", "OH": "hydroxo"}, "about": "Each species is calculated as one uncharged molecule in vacuum, in its lowest form found, whatever its form in a real solid, liquid or vapour. Molecules are chosen to fill series, and some have never been made.", "series": ["Exchange of Me in MCp2Me2 with H2O, in the gas", "Exchange of Me in TiCp2Me2 with a co-reactant, in the gas"], "method": {"program": "The DFT code, in Gaussian basis sets, with all electrons and scalar relativity (X2C).", "structures": "Shapes, conformers and spins were searched with the learned potential OrbMol-v2. The lowest few of each spin were then relaxed in PBE0-D3(BJ), which also gave the harmonic vibrations. That used x2c-TZVPPall on C and H, and the energies' basis on other atoms.", "energies": "Single points on those structures, each with a search for lower electronic states, in x2c-TZVPPall (quadruple zeta from K on) with added diffuse functions, and with no counterpoise correction. Open shells are unrestricted, and so is a singlet where that lowers it. Each species has the spin that is lowest in ωB97M-V, which is the main method. ωB97M(2) is a double hybrid.", "CCSD(T)": "On restricted Hartree–Fock orbitals, in x2c-TZVPPall, plus MP2's change on going to x2c-QZVPPall with added diffuse functions. Hf to Hg instead have cc-pwCVTZ-PP and cc-pwCVQZ-PP, with core potentials. The valence is correlated, with any shells just under it, and the rest is frozen. It isn't extrapolated to a complete basis.", "thermal_terms": "An ideal gas at 1 bar, of rigid rotors with PBE0-D3(BJ)'s unscaled harmonic vibrations. The entropy of modes under about 100 cm⁻¹ is damped by Grimme's formula. Only one conformer counts, so entropies and free energies of floppy molecules are rough. All the methods share these terms, and the spin–orbit shift.", "charges_and_bond_orders": "Intrinsic charges and spin populations come from the DFT code's own form of intrinsic atomic orbitals, and bond orders are Wiberg–Mayer indices in similar orbitals.", "spin_orbit_coupling": "Only degenerate radicals' first-order lowering is counted, from their PBE0 orbitals, or for a free atom from the DFT code's built-in PBE atom."}, "check_against_measurements": "This reaction counts as unchecked, as the check had too few cases like it. On 30 measured exchange enthalpies (nearly all the mean, per ligand, of replacing all of a centre's halides, methyls or hydrides with HF or water), ωB97M-V is off by a mean of 5 kJ/mol (11%), and passes the marks that were set beforehand.", "check_of_the_search": "Of 139 random reactions that were searched again, with 2.5 times the effort and other random starts, 0 of 263 species and 2 of 32 saddles came out over 4 kJ/mol lower. The largest fall in a barrier was 41 kJ/mol (13%). The reaction enthalpies moved by a mean of 0.1 kJ/mol (0.04%). That leaves out 1 whose repeat hadn't ended.", "products_less_reactants": {"enthalpy_at_298_K_kJ_per_mol": {"ωB97M-V": -134.0, "PBE0-D3(BJ)": -134.1, "r²SCAN-D4": -150.1, "ωB97M(2)": -141.1, "CCSD(T)": -137.3}, "agreement": "The 5 values agree on its sign. They span 16 kJ/mol, or 12% of ωB97M-V's.", "its_parts_kJ_per_mol": {"ωB97M-V electronic energy": -136.8, "spin–orbit shift": 0.0, "PBE0-D3(BJ) zero-point energy": 4.7, "heating to 298 K": -1.8}, "PBE0-D3(BJ)_entropy_at_298_K_J_per_mol_K": -9, "ωB97M-V_Gibbs_energy_at_1_bar_kJ_per_mol": {"298 K": -131, "500 K": -129, "700 K": -127}, "D3(BJ)_dispersion's_part_of_PBE0's_value_kJ_per_mol": 6.1}, "barrier": {"path": "One step, in the reactant's spin, in which one molecule of the co-reactant binds to the centre, and passes a hydrogen to the leaving ligand's donor atom. No other mechanism was searched, and one may be faster. Any complex of the two reactants isn't calculated here. Where a Lewis acid meets a base such as NH3 or H2O, the barrier from their complex can be higher by 100 kJ/mol or more.", "search": "It's the lowest found in 32 tries with the learned potential OrbMol-v2, refined in PBE0-D3(BJ). Only the potential's own saddle, which lies close by, was followed downhill to both sides.", "check_against_measurements": "This kind of step is unchecked, as the check had no such case. A check on 9 measured activation energies (of β-hydride elimination from alkyls of B, Al and Ga, and of the decay of SiH4, Si2H6 and GeH4) missed its marks, as only 5 gave a saddle in PBE0. With ωB97M-V added for such saddles, 9 of the same cases give one, and ωB97M-V is off by a mean of 10 kJ/mol (6.3%), and most on Si2H6, whose saddle lies under its products. Its changes between like molecules are 83% off, and too few are clear for a verdict.", "from_the_separate_reactants_to_the_saddle_without_tunnelling": {"enthalpy_at_298_K_kJ_per_mol": {"ωB97M-V": 89.9, "PBE0-D3(BJ)": 78.7, "r²SCAN-D4": 63.5, "ωB97M(2)": 76.0, "CCSD(T)": 79.2}, "agreement": "The 5 values agree on its sign. They span 26 kJ/mol, or 29% of ωB97M-V's.", "its_parts_kJ_per_mol": {"ωB97M-V electronic energy": 92.9, "spin–orbit shift": 0.0, "PBE0-D3(BJ) zero-point energy": 3.7, "heating to 298 K": -6.7}, "PBE0-D3(BJ)_entropy_at_298_K_J_per_mol_K": -164, "ωB97M-V_Gibbs_energy_at_1_bar_kJ_per_mol": {"298 K": 139, "500 K": 172, "700 K": 206}, "D3(BJ)_dispersion's_part_of_PBE0's_value_kJ_per_mol": -12.6}, "saddle_in_PBE0-D3(BJ)": {"imaginary_wavenumber_cm⁻¹": 1065, "breaking": [{"bond": "O–H", "length_Å": 1.193, "order": 0.41}, {"bond": "Ti–C", "length_Å": 2.495, "order": 0.36}], "forming": [{"bond": "C–H", "length_Å": 1.387, "order": 0.41}, {"bond": "Ti–O", "length_Å": 2.259, "order": 0.37}], "moving_hydrogen's_intrinsic_charge_e": 0.28, "centre's_intrinsic_charge_e": 1.25, "atoms_Å": "Ti 0.000 0.000 0.000; C 1.883 -1.439 0.458; C 0.917 -2.152 -0.276; C -0.223 -2.300 0.546; C 0.025 -1.637 1.756; C 1.330 -1.099 1.697; H 2.840 -1.120 0.083; H 1.035 -2.515 -1.285; H -1.131 -2.823 0.293; H -0.658 -1.554 2.584; H 1.802 -0.502 2.460; C -2.285 -0.294 -0.620; C -1.536 -0.885 -1.659; C -0.799 0.119 -2.288; C -1.101 1.350 -1.654; C -2.040 1.093 -0.646; H -2.942 -0.806 0.065; H -1.508 -1.933 -1.909; H -0.101 -0.036 -3.094; H -0.688 2.316 -1.901; H -2.484 1.823 0.007; C -0.938 0.883 1.814; H -0.279 0.801 2.678; H -1.162 1.939 1.670; H -1.873 0.366 2.049; C 1.276 2.043 0.651; H 0.488 2.784 0.530; H 1.408 1.823 1.706; H 2.209 2.520 0.316; O 1.761 0.471 -1.335; H 1.587 1.201 -0.407; H 1.526 1.012 -2.089"}}, "rates": {"method": "Transition-state theory for this one path, with no tunnelling or recrossing, for a free precursor molecule in 100 Pa of the co-reactant. It's capped where the step or its reverse would outrun the collisions of hard spheres 5 Å across. Where the two bind by over about 90 kJ/mol, most of the precursor can be held as their complex, and reacts more slowly than this. It's the forward rate alone, in the high-pressure limit, so a small molecule at a reactor's pressure can be far slower, and a surface far faster. The rates aren't checked against measurements, and an error of 10 kJ/mol changes one 8-fold at 300 °C. The methods share their entropies, whose error can be tenfold too, and isn't in the spread.", "200 °C": {"log10_of_the_rate_per_s": {"ωB97M-V": -8.5, "PBE0-D3(BJ)": -7.3, "r²SCAN-D4": -5.6, "ωB97M(2)": -7.0, "CCSD(T)": -7.3}, "spread_across_methods_in_powers_of_ten": 2.9, "in_ωB97M-V": {"set_by": "the saddle", "ΔH_kJ_per_mol": 89, "log10_of_the_prefactor_of_exp(−ΔH/RT)_per_s": 1.3}}, "300 °C": {"log10_of_the_rate_per_s": {"ωB97M-V": -6.7, "PBE0-D3(BJ)": -5.7, "r²SCAN-D4": -4.3, "ωB97M(2)": -5.5, "CCSD(T)": -5.8}, "spread_across_methods_in_powers_of_ten": 2.4, "in_ωB97M-V": {"set_by": "the saddle", "ΔH_kJ_per_mol": 90, "log10_of_the_prefactor_of_exp(−ΔH/RT)_per_s": 1.4}}, "400 °C": {"log10_of_the_rate_per_s": {"ωB97M-V": -5.5, "PBE0-D3(BJ)": -4.6, "r²SCAN-D4": -3.4, "ωB97M(2)": -4.4, "CCSD(T)": -4.6}, "spread_across_methods_in_powers_of_ten": 2.1, "in_ωB97M-V": {"set_by": "the saddle", "ΔH_kJ_per_mol": 90, "log10_of_the_prefactor_of_exp(−ΔH/RT)_per_s": 1.5}}}, "species": [{"species": "TiCp2Me2", "name": "bis(cyclopentadienyl)dimethyltitanium", "formula": "C12H16Ti", "spin": "singlet", "starts_relaxed": {"by the learned potential": 32, "by DFT, until clearly higher": 1}, "in_PBE0-D3(BJ)": {"bonds_to_the_centre": [{"ligand": "Cp", "count": 2, "binds": "by 5 of its 5 possible donor atoms", "distances_Å": {"Ti–C": [2.365, 2.377, 2.396, 2.401, 2.41]}, "sum_of_those_bonds'_orders": 1.2, "ligand's_intrinsic_charge_e": -0.28}, {"ligand": "Me", "count": 2, "distances_Å": {"Ti–C": 2.148}, "bond_order": 0.8, "relaxed_force_constant_N_per_m": 155, "ligand's_intrinsic_charge_e": -0.35}], "angles_degrees": {"C–Ti–C": [92], "C–Ti–Cp": [105, 106], "Cp–Ti–Cp": [135]}, "centre's_charge_e": {"intrinsic": 1.25, "Bader": 1.82}, "dipole_moment_D": 1.71, "highest_filled_level_eV": -6.64, "orbital_gap_eV": 5.25, "zero_point_energy_kJ_per_mol": 635.1, "entropy_at_298_K_J_per_mol_K": 463, "strongest_harmonic_infrared_bands_[cm⁻¹,km/mol]": [[836, 298], [1048, 38], [3027, 48], [3111, 31], [3129, 55]], "atoms_Å": "Ti 0.000 0.000 0.000; C 2.167 -1.033 0.050; C 1.310 -1.856 -0.700; C 0.302 -2.339 0.166; C 0.554 -1.825 1.451; C 1.698 -1.013 1.378; H 3.016 -0.487 -0.329; H 1.402 -2.078 -1.750; H -0.505 -3.001 -0.103; H -0.042 -2.000 2.331; H 2.116 -0.437 2.187; C -2.225 0.127 -0.894; C -1.474 -0.725 -1.720; C -0.451 0.043 -2.321; C -0.589 1.371 -1.875; C -1.677 1.420 -0.989; H -3.057 -0.163 -0.271; H -1.644 -1.779 -1.867; H 0.293 -0.317 -3.014; H 0.046 2.199 -2.144; H -2.006 2.288 -0.441; C -1.099 0.434 1.794; H -0.414 0.478 2.644; H -1.600 1.400 1.703; H -1.861 -0.319 2.014; C 1.241 1.737 0.239; H 0.617 2.633 0.272; H 1.805 1.672 1.171; H 1.959 1.858 -0.578"}}, {"species": "H2O", "name": "water", "formula": "H2O", "smiles": "O", "spin": "singlet"}, {"species": "TiCp2Me(OH)", "name": "bis(cyclopentadienyl)(hydroxo)(methyl)titanium", "formula": "C11H14OTi", "spin": "singlet", "starts_relaxed": {"by the learned potential": 32, "by DFT, until clearly higher": 1}, "in_PBE0-D3(BJ)": {"bonds_to_the_centre": [{"ligand": "Cp", "count": 1, "binds": "by 5 of its 5 possible donor atoms", "distances_Å": {"Ti–C": [2.38, 2.395, 2.398, 2.405, 2.413]}, "sum_of_those_bonds'_orders": 1.2, "ligand's_intrinsic_charge_e": -0.26}, {"ligand": "Cp", "count": 1, "binds": "by 5 of its 5 possible donor atoms", "distances_Å": {"Ti–C": [2.392, 2.393, 2.4, 2.406, 2.407]}, "sum_of_those_bonds'_orders": 1.19, "ligand's_intrinsic_charge_e": -0.3}, {"ligand": "Me", "count": 1, "distances_Å": {"Ti–C": 2.163}, "bond_order": 0.81, "relaxed_force_constant_N_per_m": 150, "ligand's_intrinsic_charge_e": -0.33}, {"ligand": "OH", "count": 1, "distances_Å": {"Ti–O": 1.859}, "bond_order": 0.95, "relaxed_force_constant_N_per_m": 281, "ligand's_intrinsic_charge_e": -0.4}], "angles_degrees": {"C–Ti–Cp": [104], "C–Ti–O": [95], "Cp–Ti–Cp": [133], "Cp–Ti–O": [105, 110]}, "centre's_charge_e": {"intrinsic": 1.3, "Bader": 1.92}, "dipole_moment_D": 1.9, "highest_filled_level_eV": -6.49, "orbital_gap_eV": 5.45, "zero_point_energy_kJ_per_mol": 579.0, "entropy_at_298_K_J_per_mol_K": 457, "strongest_harmonic_infrared_bands_[cm⁻¹,km/mol]": [[411, 47], [609, 64], [666, 175], [831, 270], [3935, 49]], "atoms_Å": "Ti 0.000 0.000 0.000; C 1.406 0.604 1.842; C 1.058 -0.743 2.019; C 1.632 -1.483 0.960; C 2.335 -0.594 0.138; C 2.177 0.703 0.659; H 1.124 1.423 2.484; H 0.453 -1.143 2.816; H 1.503 -2.538 0.782; H 2.820 -0.846 -0.790; H 2.598 1.605 0.245; C -0.611 1.816 -1.445; C -1.784 1.074 -1.206; C -2.094 1.176 0.162; C -1.111 1.974 0.772; C -0.194 2.373 -0.225; H -0.095 1.908 -2.388; H -2.337 0.499 -1.933; H -2.932 0.716 0.658; H -1.069 2.233 1.818; H 0.673 2.996 -0.077; C -1.412 -1.420 0.818; H -1.819 -1.147 1.794; H -0.916 -2.388 0.909; H -2.242 -1.528 0.118; O 0.274 -0.952 -1.573; H -0.334 -0.812 -2.296"}}, {"species": "CH4", "name": "methane", "formula": "CH4", "smiles": "C", "spin": "singlet"}], "run_times": ["search over shapes, conformers and spins, with the learned potential OrbMol-v2, 4 runs (3 to 29 atoms): 13 to 238 s each on 4 vCPUs (AMD EPYC).", "PBE0-D3(BJ) relaxations and vibrations, in the DFT code, 2 runs (27 to 29 atoms): 132 to 227 s each on 16 vCPUs (AMD EPYC).", "single points in four functionals, with PBE0's charges and bond orders, in the DFT code, 3 runs (27 to 32 atoms): 177 to 226 s each on 16 vCPUs (AMD EPYC).", "PBE0-D3(BJ) relaxations and vibrations, in the DFT code, 2 runs (3 to 5 atoms): 7 s each on 4 vCPUs (AMD EPYC).", "single points in four functionals, with PBE0's charges and bond orders, in the DFT code, 2 runs (3 to 5 atoms): 13 to 14 s each on 4 vCPUs (AMD EPYC).", "CCSD(T) in a triple-zeta basis, and MP2 in a quadruple-zeta one, in the DFT code, 2 runs (27 to 29 atoms): 51 to 60 s each on one H200.", "CCSD(T) in a triple-zeta basis, and MP2 in a quadruple-zeta one, in the DFT code, 2 runs (3 to 5 atoms): 3 to 5 s each on 4 vCPUs (AMD EPYC).", "search for the saddle point, with the learned potential OrbMol-v2 (32 atoms): 1,380 s on 4 vCPUs (AMD EPYC).", "PBE0-D3(BJ) saddle search and vibrations, in the DFT code (32 atoms): 227 s on 16 vCPUs (AMD EPYC).", "CCSD(T) in a triple-zeta basis, and MP2 in a quadruple-zeta one, in the DFT code (32 atoms): 107 s on one H100."]}